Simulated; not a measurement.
{"formula": "Pr", "space_group": "Fm-3m", "property": "optical response and colour of a metal", "method": {"name": "r²SCAN", "program": "our DFT code", "known_error": "In our tests on 21 metals, its reflectance near 633 nm missed the measured one by 4 percentage points in the median, but by 19 to 28 in copper, TiN and AuAl₂, and in an earlier test by 38 in VN."}, "notes": ["The spectrum is that of independent particles, without local fields or spin–orbit coupling. The free electrons' damping isn't calculated, but taken as 0.1 eV. The transitions between bands are smeared by 0.1 eV, and their lifetimes, which would smooth peaks and dips, are left out.", "A reflectance is a flat surface's at normal incidence, and the colour is that of its mirror reflection in daylight. They and ε are means over polarisations. The film is free-standing and has that mean ε, and the sunlight is AM1.5G. The sphere is far smaller than the wavelength, and a value for a range is a mean over photon energy. The dip is the lowest clear local minimum from 390 to 750 nm, and its place is only rough.", "The 4f electrons of Pr are held in the core, so every transition from or to them is missing.", "The lowest plasmon is taken as the first energy at which ε₁ rises through zero with an ε₂ under 2, or under 5 if that zero is sharp. The strongest peak of energy loss can lie far higher.", "The remaining notes are on the crystal's structure and ground state.", "A real form can lie above another if it is made at high pressure or temperature. DFT can also misrank two forms, as r²SCAN puts rutile above anatase, and hcp Co above bcc.", "Pr is calculated as trivalent, with its 4f electrons held in the core, so their moment and levels are left out. Its PAW file is pslibrary's, regenerated with an added f projector that was set by agreement with VASP."], "values": {"lowest_plasmon_eV": 6.64, "interband_onset_eV": null, "reflectance_percent": {"450 nm": 60, "550 nm": 61, "633 nm": 65, "650 nm": 66}, "permittivity_at_633_nm": {"ε1": -9.9, "ε2": 17}, "dip_in_reflectance": {"wavelength_nm": 450, "reflectance_percent": 60}, "interband_ε2": {"0.5 eV": 38, "0.75 eV": 51, "1 eV": 53, "1.25 eV": 44, "1.5 eV": 27, "2 eV": 16, "3 eV": 12, "5 eV": 2.4}, "plasmonic_quality_−ε1/ε2_at_633_nm": 0.59, "colour_CIELAB": {"L*": 83, "a*": 1, "b*": 1, "C*": 2}, "sunlight_absorbed_by_an_opaque_piece_percent": 32, "daylight_through_a_10_nm_film_percent": 25, "absorption_of_a_small_sphere_in_water_um2_per_um3": {"400 to 700 nm": 17, "700 to 1350 nm": 3.7}, "mean_interband_ε2_from_800_to_2500_nm": 45}, "structure": {"cell": {"a": 5.273}, "sites": [["Pr", "4a", 0, 0, 0]], "relaxed_in": "r²SCAN", "starting_structure": "a calculated one from the Materials Project"}, "ground_state": {"method": "r²SCAN", "program": "our DFT code", "energy_above_hull_meV_per_atom": 11, "magnetic_order_without_4f_moments": "none"}, "notes_on_the_results": {"notes": ["With the transitions between bands, the lowest plasmon lies at 6.64 eV, where the mean ε₁ rises through zero and ε₂, with the free electrons' part, is 0.76.", "Up to 8 eV, the mean ε₂ of the transitions between bands has local peaks of 52 at 0.9 eV, 2.9 at 5.4 eV and 3.2 at 7.0 eV. It is already over 1 at 0.3 eV, the lowest energy that is looked at, so no onset is given. A clear window, in which it stays under 1 just above the plasmon, is looked for only where the plasmon lies under 5 eV.", "Between 0.5 and 5 eV, a small sphere of it in water absorbs with its most prominent peak at 4.84 eV, where its cross-section for each volume is 227 μm² per μm³ and ε is −3.4 + 2.3i. The sphere's plasmon needs ε₁ near −3.5 and a small ε₂.", "The remaining notes are on the crystal's structure and ground state.", "The crystal's relaxation began in space group P3_121 with 6 atoms in the primitive cell, and ended within 0.03 Å of the higher symmetry of space group Fm-3m.", "Another structure of this formula, a measured one (COD 9008527) in space group P6_3/mmc, lies 10 meV per atom below the crystal."]}, "run_times": {"this_property": ["Our DFT code, r²SCAN single point with independent-particle optics (1 atom, 12×12×12 k-mesh, 16 empty bands, k·p interpolation between the k-points): 9 s on 4 vCPUs (AMD EPYC)."]}}